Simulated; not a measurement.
{"formula": "YRh2Zn3", "space_group": "Cmcm", "property": "orbital make-up of the electronic states", "method": {"name": "r²SCAN, with Löwdin's projections of the states", "program": "our DFT code", "known_error": "In our tests on 61 crystals, our DFT code and VASP agreed within 0.05 eV on a centre and 1 point on a share nine times in ten, but another choice of orbitals often changes a share by 10 to 60% of itself, and typically moves a centre by 0.1 eV, or by 0.3 for an early metal's d and 0.7 for a metal's p."}, "notes": ["Our DFT code projects the states on free atoms' orbitals, made orthogonal by Löwdin's method, and our own script averages over energy, so counts and shares are approximate.", "A shell's centre is the mean energy of the middle 80% of its filled states, over all its element's atoms, and its marks are the means around their 10% and 90% points. Its count includes its share of the bonds, so a formally empty shell has one too.", "In our tests against measurement (in arXiv:1505.05245 and arXiv:2007.11150), r²SCAN put the d states of Zn and Cd 1.6 to 3.2 eV too high.", "Energies are from the Fermi level, and states are counted down to −12 eV, or −17 for Y 4d and Zn 3d. A shell may have gaps between its marks, so its centre is a mean and needn't be a level. Weight in a distant band can pull a mark far out, and the centre too.", "Densities of states are of both spins, and are converged to about 5%, except beside narrow peaks and in dips. Those at the Fermi level are averaged over about 0.1 eV, so beside a steep edge they take in its tail.", "The d shell of Y is wide enough to take in part of the neighbours' states, so its weight in the filled states and at the Fermi level can be too high."], "caution": "Some of these results are doubtful; see the notes after them.", "values": {"filled_shells": {"Y 4d": {"electrons_per_atom": 2.2, "centre_eV": -2.51, "lower_mark_eV": -5.7, "upper_mark_eV": -0.4}, "Rh 4d": {"electrons_per_atom": 8.7, "centre_eV": -2.4, "lower_mark_eV": -4.4, "upper_mark_eV": -1.0}, "Zn 3d": {"electrons_per_atom": 10.0, "centre_eV": -7.31, "lower_mark_eV": -7.7, "upper_mark_eV": -6.9}}, "states_at_the_fermi_level_per_eV_per_atom": 0.44, "mean_states_per_eV_per_atom_in_ranges_from_the_fermi_level": {"−1.5 to 0 eV": 0.58, "−0.3 to 0 eV": 0.34, "0 to 0.3 eV": 0.53, "0 to 1.5 eV": 0.43}, "shares_at_the_fermi_level_percent": {"Y 4d": 31, "Rh 4d": 26, "Zn 3d": 1, "the rest": 42}, "states_at_the_fermi_level_per_eV_per_atom_of_its_element": {"Y 4d": 0.82, "Rh 4d": 0.34, "Zn 3d": 0.012}}, "structure": {"cell": {"a": 8.763, "b": 8.091, "c": 5.721}, "sites": [["Y", "4c", 0, 0.1408, 0.25], ["Rh", "8e", 0.2627, 0, 0], ["Zn", "4c", 0, 0.5135, 0.25], ["Zn", "8g", 0.1739, 0.7647, 0.25]], "relaxed_in": "r²SCAN", "starting_structure": "a calculated one from the Alexandria database"}, "ground_state": {"method": "r²SCAN", "program": "our DFT code", "energy_above_hull_meV_per_atom": 45, "magnetic_order": "none"}, "notes_on_the_results": {"notes": ["Within 1.5 eV of the Fermi level the density of states, per eV and atom and averaged over about 0.1 eV, is highest (0.86) at −1.15 eV. Within 1.5 eV of the Fermi level it is lowest (0.26) at −0.35 eV.", "The rest of the states lies in shells that aren't named, such as most elements' outer s, or in no orbital, as between the atoms. At the Fermi level it is so large that the named shells are a poor description. Most metals' empty p shells aren't projected on, so their neighbours' counts and shares take in part of that weight.", "The remaining notes are on the crystal's structure and ground state.", "The crystal lies 45 meV per atom above another structure of this formula, one from OQMD in space group P6/mmm."]}, "run_times": {"this_property": ["Our DFT code, r²SCAN single point with density of states (12 atoms, 6×6×6 k-mesh, 1,452-point k-mesh for the density of states): 20 s on 16 vCPUs (AMD EPYC)."]}}